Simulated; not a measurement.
{"formula": "Sc2PtAu", "space_group": "Fm-3m", "property": "relaxed structure and formation energy", "method": {"name": "r²SCAN", "program": "dft", "known_error": "On alloys and other crystals with few anions or none in our tests, it missed measured formation enthalpies by 0.05 eV per atom and volumes by 1.5% on average. Its competing phases and elements may have used any of our builds. Put on one zero, their energies agreed within 0.13 meV per atom in nine of ten, but about one magnetic run in fifty ended in another state."}, "notes": ["A learned potential took the relaxation's first steps, and DFT finished it. No distortion of lower symmetry was looked for, except any that an order of spins or orbitals brings, so the crystal may be unstable against one.", "The values with spin–orbit coupling rest on a further run, with no atom moved. All the others leave it out.", "The hull is built from a list of measured and predicted phases of these elements, in the same method. Most of those were relaxed by a learned potential and then loosely by DFT, which in a few left the potential's cell as it was.", "In our tests the cohesive energies of 22 transition metals missed by 0.4 eV per atom on average, and a compound carries its elements' errors in proportion.", "The states at the Fermi level are averaged over about 0.1 eV.", "The formation energy is relative to hcp Sc (ferromagnetic in r²SCAN, unlike the real metal; the moments lower that metal by about 40 meV per Sc atom), fcc Pt and fcc Au."], "structure": {"cell": {"a": 6.666}, "sites": [["Sc", "8c", 0.25, 0.25, 0.25], ["Pt", "4a", 0, 0, 0], ["Au", "4b", 0.5, 0.5, 0.5]], "relaxed_in": "r²SCAN", "before_relaxation": {"source": "a calculated one from the Alexandria database", "space_group": "Fm-3m", "cell": {"a": 6.705}, "sites": [["Sc", "8c", 0.25, 0.25, 0.25], ["Pt", "4a", 0, 0, 0], ["Au", "4b", 0.5, 0.5, 0.5]]}}, "values": {"formation_energy_eV_per_atom": -1.072, "energy_above_hull_meV_per_atom": 18, "cohesive_energy_eV_per_atom": 5.36, "band_gap_eV": 0.0, "states_at_fermi_level_per_eV_per_atom": 0.61, "unenhanced_sommerfeld_coefficient_mJ_per_K2_per_mol_of_atoms": 1.43, "density_g_per_cm3": 10.81, "volume_Å3_per_atom": 18.51, "magnetic_order": "none", "formation_energy_with_spin_orbit_eV_per_atom": -1.079, "band_gap_with_spin_orbit_eV": 0.0, "states_at_fermi_level_with_spin_orbit_per_eV_per_atom": 0.54, "dimensions_of_bonding": 3, "is_polar": false, "nearest_neighbours_Å": {"Sc–Au": 2.89, "Sc–Pt": 2.89}, "neighbours": {"Sc": "4 Pt at 2.89 Å, 4 Au at 2.89 Å and 6 Sc at 3.33 Å", "Pt": "8 Sc at 2.89 Å and 6 Au at 3.33 Å", "Au": "8 Sc at 2.89 Å and 6 Pt at 3.33 Å"}, "lowest_mixture_of_other_formulas": [{"formula": "ScPt", "space_group": "Cmcm", "share_of_atoms": 0.5, "formation_energy_eV_per_atom": -1.32, "structure_is_from": "OQMD"}, {"formula": "ScAu", "space_group": "Cmcm", "share_of_atoms": 0.5, "formation_energy_eV_per_atom": -0.86, "structure_is_by_analogy": true}], "energy_above_that_mixture_meV_per_atom": 18}, "notes_on_the_results": {"notes": ["Another structure of this formula, one built by analogy with a form of Er₂PtAu, in space group Pmc2_1, lies 10 meV per atom below the crystal. That structure has a formation energy of −1.082 eV per atom and 19.3 Å³ per atom, and is listed with 8 atoms in its primitive cell. On its own mesh of k-points, that structure's gap is zero in r²SCAN.", "The ScPt in the mixture lies 15 meV per atom below a measured form, which is in space group Pm-3m (COD 1523662).", "The ScAu in the mixture lies 5 meV per atom below a measured form, which is in space group Pm-3m (COD 1510291).", "The relaxed crystal is itself among the listed phases, one built by analogy.", "No lower state came from starting with parallel or opposed spins."]}, "run_times": {"relaxation_and_ground_state": ["The learned potential PET-MAD, first guess at the structure, which DFT may not use (4 atoms): 9 s on 4 vCPUs (AMD EPYC).", "r²SCAN single point, 16 runs: from 5 s (4 atoms, 432 k-points, light settings) to 23 s (8 atoms, 216 k-points, spin-polarised, light settings) on 4 vCPUs (Intel Xeon), summing to 3.1 min.", "r²SCAN relaxation, 2 runs (4 atoms, 4 steps): 9 s (8×8×8 k-mesh) and 16 s (14×14×14 k-mesh) on 4 vCPUs (Intel Xeon).", "r²SCAN single point with band energies (4 atoms, 9×9×9 k-mesh, bands at 108 k-points): 9 s on 4 vCPUs (Intel Xeon).", "r²SCAN single point with density of states (4 atoms, 12×12×12 k-mesh): 9 s on 4 vCPUs (Intel Xeon).", "r²SCAN+SOC single point with density of states (4 atoms, 12×12×12 k-mesh): 9 s on 16 vCPUs (Intel Xeon).", "Together these used 18 vCPU-minutes."]}}